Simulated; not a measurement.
{"formula": "Pd2AuIn", "space_group": "Pmma", "property": "relaxed structure and formation energy", "method": {"name": "r²SCAN", "program": "dft", "known_error": "On alloys and other crystals with few anions or none in our tests, it missed measured formation enthalpies by 0.05 eV per atom and volumes by 1.5% on average. Its competing phases and elements may have used any of our builds. Put on one zero, their energies agreed within 0.13 meV per atom in nine of ten, but about one magnetic run in fifty ended in another state."}, "notes": ["A learned potential took the relaxation's first steps, and DFT finished it. No distortion of lower symmetry was looked for, except any that an order of spins or orbitals brings, so the crystal may be unstable against one.", "The values with spin–orbit coupling rest on a further run, with no atom moved. All the others leave it out.", "The hull is built from a list of measured and predicted phases of these elements, in the same method. Most of those were relaxed by a learned potential and then loosely by DFT, which in a few left the potential's cell as it was.", "In our tests the cohesive energies of 22 transition metals missed by 0.4 eV per atom on average, and a compound carries its elements' errors in proportion.", "The states at the Fermi level are averaged over about 0.1 eV.", "A label such as Pd1 counts that element's sites, in the structure's order.", "The formation energy is relative to fcc Pd (ferromagnetic in r²SCAN, unlike the real metal; the moments lower that metal by about 10 meV per Pd atom), fcc Au and tetragonal In."], "caution": "Some of these results are doubtful; see the notes after them.", "values": {"formation_energy_eV_per_atom": -0.429, "energy_above_hull_meV_per_atom": 49, "cohesive_energy_eV_per_atom": 3.93, "band_gap_eV": 0.0, "states_at_fermi_level_per_eV_per_atom": 0.25, "unenhanced_sommerfeld_coefficient_mJ_per_K2_per_mol_of_atoms": 0.58, "density_g_per_cm3": 13.02, "volume_Å3_per_atom": 16.73, "magnetic_order": "none", "formation_energy_with_spin_orbit_eV_per_atom": -0.429, "band_gap_with_spin_orbit_eV": 0.0, "states_at_fermi_level_with_spin_orbit_per_eV_per_atom": 0.25, "dimensions_of_bonding": 3, "is_polar": false, "nearest_neighbours_Å": {"Pd–In": 2.72, "Pd–Au": 2.81}, "neighbours": {"Pd1": "6 In (4 at 2.85 and 2 at 2.86 Å), 4 Pd (2 at 2.87 and 2 at 3.01 Å) and 2 Au at 2.89 Å [cuboctahedron]", "Pd2": "2 In at 2.72 Å, 6 Au (2 at 2.81 and 4 at 2.84 Å) and 4 Pd (2 at 2.98 and 2 at 3.01 Å) [cuboctahedron]", "Au": "8 Pd (2 at 2.81, 4 at 2.84 and 2 at 2.89 Å), 2 In at 2.89 Å and 2 Au at 2.93 Å [cuboctahedron]", "In": "8 Pd (2 at 2.72, 4 at 2.85 and 2 at 2.86 Å), 2 Au at 2.89 Å and 2 In at 3.14 Å [cuboctahedron]"}, "lowest_mixture_of_other_formulas": [{"formula": "Pd3Au3In2", "space_group": "Pmmm", "share_of_atoms": 0.5, "formation_energy_eV_per_atom": -0.39, "structure_is_from": "Alexandria"}, {"formula": "Pd5AuIn2", "space_group": "Pbam", "share_of_atoms": 0.5, "formation_energy_eV_per_atom": -0.484, "structure_is_from": "Alexandria"}], "energy_above_that_mixture_meV_per_atom": 8}, "structure": {"cell": {"a": 4.227, "b": 3.807, "c": 8.316}, "sites": [["Pd", "2e", 0.25, 0, 0.1167], ["Pd", "2e", 0.25, 0, 0.6262], ["Au", "2f", 0.25, 0.5, 0.3777], ["In", "2f", 0.25, 0.5, 0.8602]], "relaxed_in": "r²SCAN", "before_relaxation": {"source": "a calculated one from the Alexandria database", "space_group": "Pmma", "cell": {"a": 4.274, "b": 3.851, "c": 8.373}, "sites": [["Pd", "2e", 0.25, 0, 0.1169], ["Pd", "2e", 0.25, 0, 0.6265], ["Au", "2f", 0.25, 0.5, 0.378], ["In", "2f", 0.25, 0.5, 0.8603]]}}, "notes_on_the_results": {"notes": ["The crystal lies 49 meV per atom above another structure of this formula, one from OQMD in space group P4/mmm. That structure has a formation energy of −0.478 eV per atom and 16.6 Å³ per atom, and is listed with 4 atoms in its primitive cell. On its own mesh of k-points, that structure's gap is zero in r²SCAN.", "No lower state came from starting with parallel spins.", "Its electrons could fill whole bands, but these overlap the next by at least 1.30 eV."]}, "run_times": {"relaxation_and_ground_state": ["The learned potential PET-MAD, first guess at the structure, which DFT may not use (8 atoms): 8 s on 4 vCPUs (AMD EPYC).", "r²SCAN single point, 5 runs (8 atoms): from 11 s (252 k-points, light settings) to 27 s (660 k-points) on 4 vCPUs (Intel Xeon), summing to 90 s.", "r²SCAN relaxation, 2 runs (8 atoms): 5 s (294 k-points, 6 steps) and 12 s (660 k-points, 4 steps) on 16 vCPUs.", "r²SCAN single point with band energies (8 atoms, 320 k-points, bands at 303 k-points): 10 s on 16 vCPUs (Intel Xeon).", "r²SCAN single point with density of states (8 atoms, 128 k-points, 1,024-point k-mesh for the density of states): 28 s on 4 vCPUs (Intel Xeon).", "r²SCAN+SOC single point with density of states (8 atoms, 128 k-points, 1,024-point k-mesh for the density of states): 38 s on 16 vCPUs (Intel Xeon).", "Together these used 26 vCPU-minutes."]}}